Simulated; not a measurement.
{"formula": "SrCrIrP2", "space_group": "I-4m2", "property": "orbital make-up of the electronic states", "method": {"name": "r²SCAN, with Löwdin's projections of the states", "program": "our DFT code", "known_error": "In our tests on 61 crystals, our DFT code and VASP agreed within 0.05 eV on a centre and 1 point on a share nine times in ten, but another choice of orbitals often changes a share by 10 to 60% of itself, and typically moves a centre by 0.1 eV, or by 0.3 for an early metal's d and 0.7 for a metal's p."}, "notes": ["Our DFT code projects the states on free atoms' orbitals, made orthogonal by Löwdin's method, and our own script averages over energy, so counts and shares are approximate.", "A shell's centre is the mean energy of the middle 80% of its filled states, over all its element's atoms, and its marks are the means around their 10% and 90% points. Its count includes its share of the bonds, so a formally empty shell has one too.", "Energies are from the Fermi level, and states are counted down to −12 eV, or −17 for Cr 3d and P 3p. A shell may have gaps between its marks, so its centre is a mean and needn't be a level. Weight in a distant band can pull a mark far out, and the centre too.", "Densities of states are of both spins, and are converged to about 5%, except beside narrow peaks and in dips. Those at the Fermi level are averaged over about 0.1 eV, so beside a steep edge they take in its tail.", "The rest of the states lies in shells that aren't named, such as most elements' outer s, or in no orbital, as between the atoms. Most metals' empty p shells aren't projected on, so their neighbours' counts and shares take in part of that weight.", "The empty d shell of Sr is projected on for the shares, and not for the counts.", "The d shell of Sr is wide enough to take in part of the neighbours' states, so its weight at the Fermi level can be too high.", "These states are calculated without spin–orbit coupling, which would split Ir 5d.", "The remaining notes are on the crystal's structure and ground state.", "r²SCAN can give a metal moments that are too large, or that the real one lacks, and can choose the wrong order."], "values": {"filled_shells": {"Cr 3d": {"electrons_per_atom": 5.2, "centre_eV": -2.48, "lower_mark_eV": -5.8, "upper_mark_eV": -0.9}, "Ir 5d": {"electrons_per_atom": 8.1, "centre_eV": -3.84, "lower_mark_eV": -6.3, "upper_mark_eV": -1.2}, "P 3p": {"electrons_per_atom": 3.9, "centre_eV": -4.43, "lower_mark_eV": -6.4, "upper_mark_eV": -1.4}}, "states_at_the_fermi_level_per_eV_per_atom": 0.34, "mean_states_per_eV_per_atom_in_ranges_from_the_fermi_level": {"−1.5 to 0 eV": 0.5, "−0.3 to 0 eV": 0.39, "0 to 0.3 eV": 0.34, "0 to 1.5 eV": 0.63}, "shares_at_the_fermi_level_percent": {"P 3p": 26, "Ir 5d": 26, "Cr 3d": 25, "Sr 4d": 13, "the rest": 11}, "states_at_the_fermi_level_per_eV_per_atom_of_its_element": {"Sr 4d": 0.22, "Cr 3d": 0.43, "Ir 5d": 0.44, "P 3p": 0.22}}, "structure": {"cell": {"a": 3.945, "c": 11.939}, "sites": [["Sr", "2a", 0, 0, 0], ["Cr", "2c", 0, 0.5, 0.25], ["Ir", "2d", 0, 0.5, 0.75], ["P", "4e", 0, 0, 0.3575]], "relaxed_in": "r²SCAN", "starting_structure": "a calculated one from the Alexandria database"}, "ground_state": {"method": "r²SCAN", "program": "our DFT code", "energy_above_hull_meV_per_atom": 0, "magnetic_order": "antiferromagnetic"}, "notes_on_the_results": {"notes": ["Within 1.5 eV of the Fermi level the density of states, per eV and atom and averaged over about 0.1 eV, is highest (1.67) at +1.10 eV. It stays above half of that from +0.98 to +1.28 eV. Within 1.5 eV of the Fermi level it is lowest (0.29) at +0.80 eV."]}, "run_times": {"this_property": ["Our DFT code, r²SCAN single point with density of states, 2 runs (10 atoms, 243 k-points, 1,734-point k-mesh for the density of states, spin-polarised): 33 to 36 s each on 16 vCPUs (AMD EPYC).", "Of these, the runs added for the analysis of the shells (methods run: r²SCAN) used 8.8 vCPU-minutes.", "Of these, the runs added for the analysis of the Fermi level (methods run: r²SCAN) used 9.6 vCPU-minutes.", "A calculation may also rest on runs that weren't added for it."]}}